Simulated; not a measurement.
{"formula": "Pd4AuS", "space_group": "C2/c", "property": "plasma frequency and Fermi velocity", "method": {"name": "r²SCAN", "program": "The DFT code and BoltzTraP2 26.3.1", "known_error": "In our tests on 28 metals, its plasma frequencies missed the measured ones by 13% in the median and were mostly too high, most of all in the magnets Fe and FeSn, at 1.7 and 2.6 times the measured."}, "notes": ["BoltzTraP2 interpolated the bands from 2444 irreducible k-points. The sums over the Fermi surface are at 300 K, without spin–orbit coupling. The plasma frequency is Drude's, unscreened. All electrons are taken to have one mean free path λ, which isn't calculated. Correlations that make electrons heavier are left out."], "structure": {"cell": {"a": 13.448, "b": 5.283, "c": 5.51, "beta": 101.48}, "sites": [["Pd", "8f", 0.0884, 0.086, 0.9376], ["Pd", "8f", 0.1762, 0.3826, 0.6047], ["Au", "4e", 0, 0.401, 0.25], ["S", "4c", 0.25, 0.25, 0]], "relaxed_in": "r²SCAN", "starting_structure": "a calculated one from the Alexandria database"}, "values": {"plasma_frequency_eV": 3.6, "rms_fermi_velocity_1e5_m_per_s": 3.91, "resistivity_times_mean_free_path_1e-16_ohm_m2": 15.7, "lowest_plasma_frequency_eV": 3.48, "highest_plasma_frequency_eV": 3.79, "resistivity_times_mean_free_path_along_best_axis_1e-16_ohm_m2": 14.2, "resistivity_times_mean_free_path_along_worst_axis_1e-16_ohm_m2": 16.7}, "ground_state": {"method": "r²SCAN", "program": "dft", "energy_above_hull_meV_per_atom": 81, "magnetic_order": "none"}, "notes_on_the_results": {"notes": ["The plasma frequency is 3.79 eV at 7° from the normal to the bc plane, 3.50 along b and 3.48 at 7° from c, with a root mean square of 3.60. On their own k-mesh, these sums have 0.52 states per eV and atom at the Fermi level.", "The resistivity times λ is 14.2 × 10⁻¹⁶ Ω m² at 5° from the normal to the bc plane, 16.5 at 5° from c and 16.7 along b, with a harmonic mean of 15.7."]}, "run_times": {"this_property": ["r²SCAN single point with band energies, 9 runs (12 atoms, 240 k-points): from 11 s (bands at 112 k-points) to 74 s (bands at 808 k-points) on 16 vCPUs, summing to 5.3 min.", "BoltzTraP2, band interpolation and Boltzmann transport, 4 runs (12 atoms, 6 bands): from 4 s (112 irreducible k-points) to 32 s (2,444 irreducible k-points) on 4 vCPUs (AMD EPYC), summing to 46 s.", "Together these used 89 vCPU-minutes."]}}